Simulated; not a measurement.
{"formula": "Ba8RhPtAu2", "space_group": "P2/m", "property": "surface energy and work function", "of": {"face": "(0 1 0)", "termination": "half a plane of Ba2Rh, with Ba2Au at 2.32 Å beneath it as cut"}, "method": {"name": "r²SCAN on a slab", "program": "dft", "known_error": "In our r²SCAN tests, work functions were 0.2 eV too low on average and up to 0.7 (37 faces of 16 crystals), and five elements' mean surface energies within 21% of measurement; compounds' are untested."}, "notes": ["The surface stress is rough: in our test on one face of a metal, it went from 0.8 to 1.9 N/m with the mesh and the thickness.", "The cut leaves half of one plane on each side, and a face that ends in a whole plane can have very different values.", "The cut breaks 3.4 Ba–Au (3.29 Å) and 3.4 Ba–Rh (3.10 Å) bonds per nm², for the two new faces together.", "The slab is bare and stoichiometric. A learned potential (PET-OMat) chose its cut and starting positions, from which r²SCAN relaxed it. A reconstruction may have been missed, and no other thickness was tried.", "The values leave out spin–orbit coupling."], "structure": {"cell": {"a": 7.583, "b": 9.415, "c": 7.659, "beta": 90.56}, "sites": [["Ba", "2m", 0.2714, 0, 0.2973], ["Ba", "2n", 0.2789, 0.5, 0.3038], ["Ba", "4o", 0.2031, 0.2449, 0.8201], ["Rh", "1a", 0, 0, 0], ["Pt", "1b", 0, 0.5, 0], ["Au", "2l", 0.5, 0.2479, 0.5]], "relaxed_in": "r²SCAN", "starting_structure": "a calculated one from the Alexandria database", "slab": {"atoms": 48, "thickness_A": 18.8, "surface_cell": {"a": 7.66, "b": 15.17, "gamma": 90.6}}}, "values": {"surface_energy_J_per_m2": 0.5, "work_function_eV": 2.15, "tensile_surface_stress_averaged_over_directions_N_per_m": 0.1, "outer_atoms_move_out_from_slab_middle_A": {"Ba": -0.1, "Rh": -0.83}}, "ground_state": {"method": "r²SCAN", "program": "dft", "energy_above_hull_meV_per_atom": 0, "magnetic_order": "none"}, "notes_on_the_results": {"notes": ["Another cut of this face gives 0.49 J/m², as the mean of its two sides."]}, "run_times": {"this_property": ["The learned potential PET-OMat, first guess at the structure, which DFT may not use (12 atoms): 9 s on 4 vCPUs (AMD EPYC).", "The learned potential PET-OMat, screening and relaxations of candidate slabs, 3 runs (at most 112 atoms): from 53 s (1 face) to 3.5 min (13 faces) on 16 vCPUs (AMD EPYC), summing to 5.3 min.", "r²SCAN relaxation in a fixed cell, 6 runs (cell with vacuum): from 85 s (24 atoms, 20 k-points, 6 steps) to 3.5 min (48 atoms, 12 k-points, 7 steps) on 16 vCPUs (Intel Xeon), summing to 13 min.", "r²SCAN single point, 11 runs: from 45 s (12 atoms, 432 k-points) to 3.1 min (48 atoms, 24 k-points, cell with vacuum) on 16 vCPUs (Intel Xeon), summing to 19 min.", "Together these used 9.9 vCPU-hours.", "These runs were for 6 cuts of its faces together."]}}